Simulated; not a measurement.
{"formula": "Ca3Zn4Ga2", "space_group": "C2/m", "property": "optical response and colour of a metal", "method": {"name": "r²SCAN", "program": "dft", "known_error": "In our tests on 21 metals, its reflectance near 633 nm missed the measured one by 4 percentage points in the median, but by 19 to 28 in copper, TiN and AuAl₂, and in an earlier test by 38 in VN."}, "notes": ["The spectrum is that of independent particles, without local fields or spin–orbit coupling. The free electrons' damping isn't calculated, but taken as 0.1 eV. The transitions between bands are smeared by 0.1 eV, and their lifetimes, which would smooth peaks and dips, are left out.", "A reflectance is a flat surface's at normal incidence, and the colour is that of its mirror reflection in daylight. They and ε are means over polarisations. The film is free-standing and has that mean ε, and the sunlight is AM1.5G. The sphere is far smaller than the wavelength, and a value for a range is a mean over photon energy.", "The lowest plasmon is taken as the first energy at which ε₁ rises through zero with an ε₂ under 2, or under 5 if that zero is sharp. The strongest peak of energy loss can lie far higher. Over 8 eV ε₁ often grazes zero, so the plasmon can be many eV wide, and another zero could have counted. Its energy hasn't been tested against measurement."], "structure": {"cell": {"a": 10.785, "b": 4.361, "c": 8.609, "beta": 107.76}, "sites": [["Ca", "2a", 0, 0, 0], ["Ca", "4i", 0.3861, 0, 0.6301], ["Zn", "4i", 0.0894, 0, 0.6345], ["Zn", "4i", 0.2828, 0, 0.9318], ["Ga", "4i", 0.2938, 0, 0.2428]], "relaxed_in": "r²SCAN", "starting_structure": "a calculated one from the Alexandria database"}, "values": {"unscreened_plasma_energy_of_free_electrons_eV": 3.96, "least_unscreened_plasma_energy_over_polarisations_eV": 3.3, "polarisation_of_plasmon_and_onset": "in the direction in which the crystal conducts best", "lowest_plasmon_eV": 11.63, "interband_onset_eV": null, "reflectance_percent": {"450 nm": 56, "550 nm": 60, "633 nm": 61, "650 nm": 60}, "permittivity_at_633_nm": {"ε1": -8.9, "ε2": 18}, "interband_ε2": {"0.5 eV": 77, "0.75 eV": 49, "1 eV": 38, "1.25 eV": 29, "1.5 eV": 25, "2 eV": 17, "3 eV": 9.9, "5 eV": 4.8}, "plasmonic_quality_−ε1/ε2_at_633_nm": 0.49, "colour_CIELAB": {"L*": 82, "a*": 0, "b*": 3, "C*": 3}, "sunlight_absorbed_by_an_opaque_piece_percent": 36, "daylight_through_a_10_nm_film_percent": 28, "width_of_hyperbolic_range_eV": 0.0, "absorption_of_a_small_sphere_in_water_um2_per_um3": {"400 to 700 nm": 18, "700 to 1350 nm": 5.9}, "mean_interband_ε2_from_800_to_2500_nm": 41}, "ground_state": {"method": "r²SCAN", "program": "dft", "energy_above_hull_meV_per_atom": 81, "magnetic_order": "none"}, "notes_on_the_results": {"notes": ["The free electrons' plasma energy is 3.96 eV (4.6 along b, 3.9 at 35° from a and 3.3 at 18° from c). The plasmon is given for light polarised in the direction in which the crystal conducts best. With the transitions between bands, the lowest plasmon lies at 11.63 eV, where that polarisation's ε₁ rises through zero and ε₂, with the free electrons' part, is 0.39.", "For light polarised in the direction in which the crystal conducts best, the ε₂ of the transitions between bands is already over 1 at 0.3 eV, the lowest energy that is looked at, so no onset is given. A clear window, in which it stays under 1 just above the plasmon, is looked for only where the plasmon lies under 5 eV.", "At 633 nm, by axis, ε is −17 + 21i at 43° from c, −11 + 22i along b and 1.6 + 12i at 25° from a. Depending on the polarisation, the reflectance runs from 43 to 73%, a contrast of 30 points.", "The absorption of a small sphere of it in water has no strong, clear peak between 0.5 and 5 eV, but rises to 108 μm² per μm³ by 5 eV. The sphere's plasmon needs ε₁ near −3.5 and a small ε₂.", "From 1.74 eV to 2.95 eV, ε₁ is negative for one polarisation and positive for another, and that is the widest of several such stretches. But to count as hyperbolic it has to be larger in size than ε₂ in both, and no such range is 0.05 eV wide. Within that stretch it comes nearest at 2.68 eV, where ε is −8.6 + 9.6i at 43° from c and 1.9 + 10i at 25° from a.", "The remaining notes are on the crystal's structure and ground state.", "Another structure of this formula, one from Alexandria in space group C2/m too but with its atoms arranged differently, lies 59 meV per atom below the crystal."]}, "run_times": {"this_property": ["r²SCAN single point with independent-particle optics (9 atoms, 375 k-points, 123 bands, k·p interpolation between the k-points): 48 s on 16 vCPUs (Intel Xeon)."]}}